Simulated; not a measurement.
{"formula": "Rb2(HF)(BF4)F", "space_group": "Cm", "property": "refractive index and optical absorption", "method": {"name": "r²SCAN by independent particles, moved to HSE06's gap, without excitons, local fields, phonons or spin–orbit coupling", "program": "dft", "known_error": "In our tests on 54 crystals with direct gaps over 1.2 eV, it missed the refractive index measured below the gap by 3% on average, while Abbe numbers were about a quarter too high, and absorption near the edge was often only half the measured."}, "notes": ["The onsets rest on HSE06's gap, which is too narrow in such halides, and leave out excitons, which lower a real edge and so take back part of that error. In our tests on five, that gap lay from 1.5 eV under the measured edge of absorption to 0.3 above it.", "The remaining notes are on the crystal's structure and ground state.", "The gap of a halide in r²SCAN is typically 25 to 35% too narrow, by our tests."], "structure": {"cell": {"a": 8.051, "b": 8.014, "c": 5.778, "beta": 124.82}, "sites": [["Rb", "4b", 0, 0.2377, 0], ["B", "2a", 0.4672, 0, 0.4717], ["H", "2a", 0.8924, 0, 0.4081], ["F", "2a", 0.3411, 0, 0.1723], ["F", "2a", 0.3412, 0, 0.567], ["F", "2a", 0.7998, 0, 0.1494], ["F", "2a", 0.9678, 0, 0.6304], ["F", "4b", 0.0847, 0.3558, 0.5615]], "relaxed_in": "r²SCAN", "starting_structure": "a calculated one from the Alexandria database"}, "values": {"refractive_index_at_long_wavelengths": 1.37, "electronic_permittivity": 1.88, "refractive_index_at_589_nm": 1.38, "refractive_index_at_589_nm_by_polarisation": {"at 12° from a": 1.37, "along b": 1.37, "at 23° from c": 1.39}, "birefringence_at_long_wavelengths": 0.018, "birefringence_at_589_nm": 0.018, "abbe_number": 130, "onset_of_direct_absorption_at_1_per_μm_eV": 9.19, "onset_above_band_gap_eV": 0.24, "onset_of_direct_absorption_at_10_per_μm_eV": 11.13, "direct_absorption_at_589_nm_per_μm": 0, "efficiency_of_an_ideal_solar_cell_0.5_μm_thick_by_direct_absorption_percent": 0.0}, "ground_state": {"method": "r²SCAN", "program": "dft", "energy_above_hull_meV_per_atom": 30, "magnetic_order": "none"}, "notes_on_the_results": {"notes": ["Every transition is moved up by 1.33 eV, which makes the least direct gap 8.95 eV, as in HSE06. That is also its band gap.", "The transition across r²SCAN's least direct gap, at Γ, is weak: its Kane energy 2|p|²/m is 0.05 eV, as a mean over polarisations. The first transition at that point whose mean Kane energy is 1 eV or more lies 0.63 eV higher.", "Some polarisation reaches 1 per μm at 9.10 eV, and at 9.59 eV all of them do, a spread of 0.49 eV. The first polarisation lies perpendicular to the ab plane and the last along a, 89° apart.", "Up to 16 eV, the mean ε₂, smoothed by 0.1 eV, has peaks of 1.1 at 12.6 eV, 1.0 at 13.9 eV and 1.1 at 14.8 eV."]}, "run_times": {"this_property": ["HSE06 single point with band energies (10 atoms, 36 k-points, bands at 4 k-points): 15 s on 16 vCPUs (Intel Xeon).", "r²SCAN single point with independent-particle optics (10 atoms, 5×5×5 k-mesh, 72 bands, k·p interpolation between the k-points): 44 s on 4 vCPUs (Intel Xeon).", "r²SCAN single point with independent-particle optics (10 atoms, 5×5×5 k-mesh, 1 k-point for the optics, 27 empty bands): 15 s on 4 vCPUs (Intel Xeon).", "Together these used 7.9 vCPU-minutes."]}}